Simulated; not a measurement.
{"formula": "VN", "space_group": "Fm-3m", "property": "relaxed structure and ground state", "method": {"name": "LDA", "program": "dft", "in_general": "The crystal is relaxed with density functional theory in a plane-wave PAW code, using LDA, the local density approximation, with spin. DFT starts from a learned potential's guess (PET-MAD or PET-OMat) where that lies near the starting structure, and from the starting structure too where the guess goes far. A few collinear magnetic orders are tried wherever a moment survives, and the relaxation keeps the starting symmetry unless such an order lowers it. All this is at 0 K, for perfectly ordered crystals, without zero-point energy, spin–orbit coupling, a Hubbard U or long-range dispersion forces.", "caveats": ["Its PAW files were made for PBE, and in tests two programs' LDA formation energies typically differed by 0.01 eV per atom, and by 0.02 in oxides."]}, "structure": {"cell": {"a": 4.042}, "sites": [["V", "4a", 0, 0, 0], ["N", "4b", 0.5, 0.5, 0.5]], "relaxed_in": "LDA", "starting_structure": "a measured one from the Crystallography Open Database", "before_relaxation": {"space_group": "Fm-3m", "cell": {"a": 4.133}, "sites": [["V", "4a", 0, 0, 0], ["N", "4b", 0.5, 0.5, 0.5]]}}, "values": {"volume_Å3_per_atom": 8.25, "density_g_per_cm3": 6.53, "formation_energy_eV_per_atom": -1.379, "band_gap_eV": 0.0, "magnetic_order": "none"}, "measured": ["Measured at an unlisted temperature: a = 4.133 Å (Sharygin et al., Minerals, 2020; COD 1557477). The relaxed volume is 6.5% smaller."], "notes_on_the_results": {"notes": ["Relaxed VN: space group Fm-3m, 2 atoms in the primitive cell, 8.25 Å³ per atom, 6.53 g/cm³", "Neighbours: V has 6 N at 2.02 Å and 12 V at 2.86 Å [VN₆ octahedron]. N has 6 V at 2.02 Å.", "Formation energy: −1.379 eV per atom, from bcc V (space group Im-3m) and N₂ molecules.", "Magnetism: no moments. No lower state came from starting with parallel or opposed spins. The first, coarse run had moments, which died in the relaxation.", "Band gap (LDA): none, so it is a metal. The density of states at the Fermi level, averaged over about 0.1 eV, is 0.80 per eV per atom."]}, "run_times": {"this_calculation": ["LDA single point, 8 runs: from 1 s (2 atoms, 8×8×8 k-mesh, spin-polarised) to 19 s (4 atoms, 1,728 k-points, spin-polarised, light settings) on 4 vCPUs (Intel Xeon), summing to 39 s.", "LDA relaxation, 3 runs (2 atoms): from 5 s (23×23×23 k-mesh, 3 steps) to 24 s (5,488 k-points, spin-polarised, 5 steps) on 4 vCPUs (Intel Xeon), summing to 43 s.", "LDA single point with band energies (2 atoms, 14×14×14 k-mesh, bands at 376 k-points): 1 s on 4 vCPUs (Intel Xeon).", "Together these used 5.5 vCPU-minutes."]}}